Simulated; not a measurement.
{"formula": "NaInSn2F8", "space_group": "P2/m", "property": "refractive index and optical absorption", "method": {"name": "r²SCAN+rVV10 by independent particles, moved to HSE06's gap, without excitons, local fields, phonons or spin–orbit coupling", "program": "dft", "known_error": "In our tests on 54 crystals with direct gaps over 1.2 eV, it missed the refractive index measured below the gap by 3% on average, while Abbe numbers were about a quarter too high, and absorption near the edge was often only half the measured."}, "notes": ["Local fields would lower the index and the absorption most for light polarised perpendicular to its layers. In our tests on four layered semiconductors, that index less the one within the layers was 0.2 to 0.6 too high, so a large birefringence may be half the real one, and a small one many times too small or of the wrong sign.", "The onsets share the error of HSE06's gap. In our tests on 31 oxides and halides of Zn, Cd, Ga, In, Ge, Sn or Sb, HSE06's gap was nearly always narrower than the measured one, by 0.55 eV on average.", "Coordinates of k are in the reciprocal axes of the conventional cell.", "The remaining notes are on the crystal's structure and ground state.", "The gap of a halide in r²SCAN+rVV10 is typically 25 to 35% too narrow, by our tests."], "structure": {"cell": {"a": 5.945, "b": 3.997, "c": 7.668, "beta": 92.77}, "sites": [["Na", "1a", 0, 0, 0], ["In", "1c", 0, 0, 0.5], ["Sn", "2n", 0.4654, 0.5, 0.7517], ["F", "2m", 0.1689, 0, 0.2793], ["F", "2m", 0.2869, 0, 0.7167], ["F", "2n", 0.1933, 0.5, 0.5414], ["F", "2n", 0.2435, 0.5, 0.9533]], "relaxed_in": "r²SCAN+rVV10", "starting_structure": "a calculated one from the Alexandria database"}, "values": {"refractive_index_at_long_wavelengths": 1.7, "electronic_permittivity": 2.9, "refractive_index_at_589_nm": 1.74, "refractive_index_at_589_nm_by_polarisation": {"at 3° from a": 1.7, "along b": 1.75, "nearly perpendicular to the ab plane": 1.78}, "birefringence_at_long_wavelengths": 0.064, "birefringence_at_589_nm": 0.078, "abbe_number": 24, "onset_of_direct_absorption_at_1_per_μm_eV": 4.57, "onset_above_band_gap_eV": 0.62, "onset_of_direct_absorption_at_10_per_μm_eV": 4.77, "direct_absorption_at_589_nm_per_μm": 0, "efficiency_of_an_ideal_solar_cell_0.5_μm_thick_by_direct_absorption_percent": 0.0}, "ground_state": {"method": "r²SCAN+rVV10", "program": "dft", "energy_above_hull_meV_per_atom": 76, "magnetic_order": "none"}, "notes_on_the_results": {"notes": ["Every transition is moved up by 0.84 eV, which makes the least direct gap 4.09 eV, as in HSE06. The band gap in HSE06 is 3.95 eV, and without phonons nothing is absorbed between the two.", "The transition across r²SCAN+rVV10's least direct gap, at the zone-boundary point k = (0.5, 0, 0), is forbidden or nearly so: its Kane energy 2|p|²/m is under 0.01 eV. The first transition at that point whose mean Kane energy is 1 eV or more lies 0.57 eV higher.", "Direct absorption that is under 1 per μm, but can still matter in a thick piece, begins at the least direct gap of 4.09 eV.", "Some polarisation reaches 1 per μm at 4.46 eV, and at 4.78 eV all of them do, a spread of 0.32 eV. The first polarisation lies at 24° from a and the last along b, 90° apart.", "Up to 11 eV, the mean ε₂, smoothed by 0.1 eV, has peaks of 4.1 at 5.4 eV and 3.5 at 8.5 eV.", "The remaining notes are on the crystal's structure and ground state.", "The crystal's relaxation began in space group P-1 with 12 atoms in the primitive cell, and ended within 0.03 Å of the higher symmetry of space group P2/m."]}, "run_times": {"this_property": ["HSE06 single point with band energies (12 atoms, 32 k-points, bands at 4 k-points): 14 s on 16 vCPUs (Intel Xeon).", "r²SCAN+rVV10 single point with independent-particle optics (12 atoms, 96 k-points, 92 bands, k·p interpolation between the k-points): 22 s on 16 vCPUs (Intel Xeon).", "r²SCAN+rVV10 single point with independent-particle optics (12 atoms, 96 k-points, 1 k-point for the optics, 20 empty bands): 17 s on 16 vCPUs (Intel Xeon).", "Together these used 14 vCPU-minutes."]}}